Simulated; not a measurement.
{"formula": "Ti2Ir5ZnB2", "space_group": "P4/mbm", "property": "Mössbauer parameters", "of": {"nucleus": "193Ir"}, "method": {"name": "r²SCAN", "program": "dft", "known_error": "These runs use the DFT code's usual PAW data, as the ground state did."}, "notes": ["The hyperfine field rests on the calculated magnetic order, leaves out its orbital and dipolar parts, which can be as large, and isn't given as a value. It has hardly been tested at this nucleus, and may be several times off.", "Spin–orbit coupling is left out, which can move the gradients at and beside Ir. In our tests it moved some heavy elements' by next to nothing, and Bi's in Bi₂Se₃ by over half.", "The gradients are those of the magnetic state, whose order, uneven filling of the orbitals or slight distortion can give a site a gradient or an asymmetry that the structure's symmetry forbids.", "Where the asymmetry is near 1, the signs and Vzz's axis say little.", "A range runs over a site's atoms, which the magnetic state makes differ.", "The line was fitted to shifts from −2.26 to +0.26 mm/s, so one outside that range may be further off."], "caution": "The crystal's structure or ground state is in some doubt; see the notes after the results.", "structure": {"cell": {"a": 9.248, "c": 2.981}, "sites": [["Ti", "4g", 0.1765, 0.6765, 0], ["Ir", "2c", 0, 0.5, 0.5], ["Ir", "8j", 0.071, 0.2154, 0.5], ["Zn", "2a", 0, 0, 0], ["B", "4g", 0.3738, 0.8738, 0]], "relaxed_in": "r²SCAN", "starting_structure": "a calculated one from the Alexandria database"}, "values": {"sites": {"Ir1": {"isomer_shift_mm_per_s": 0.3, "quadrupole_splitting_mm_per_s": 2.35, "Vzz_1e21_V_per_m2": 14.8, "asymmetry": 0.41, "Vzz_axis": "along c", "contact_hyperfine_field_T": null}, "Ir2": {"isomer_shift_mm_per_s": -0.21, "quadrupole_splitting_mm_per_s": -1.07, "Vzz_1e21_V_per_m2": -6.11, "asymmetry": {"from": 0.93, "to": 0.96}, "Vzz_axis": "at right angles to c", "contact_hyperfine_field_T": null}}, "mean_isomer_shift_mm_per_s": -0.11}, "ground_state": {"method": "r²SCAN", "program": "dft", "energy_above_hull_meV_per_atom": 30, "magnetic_order": "antiferromagnetic", "kind_of_order_is_decided_in_this_method": false}, "notes_on_the_results": {"notes": ["The parameters are for atoms at rest. Velocities are for the γ ray of 73 keV. The splitting has the sign of eQVzz, for the ground level's tabulated quadrupole moment Q of +751 mb (Stone, IAEA, INDC(NDS)-0833, 2021). A site's number counts its element's sites in the structure's order.", "At Ir1 the calculation gives a contact hyperfine field of zero.", "At Ir2 the calculation gives a contact hyperfine field of size 1.8 to 5.6 T.", "By Löwdin's projections in the DFT code, Ir1's d orbitals hold 7.87 electrons, and dxy + dx²−y² − (dxz + dyz)/2 − dz² is +0.02, with z along the axis of Vzz; Ir2's d orbitals hold 8.02 electrons, and dxy + dx²−y² − (dxz + dyz)/2 − dz² is +0.04, with z along the axis of Vzz. These counts move charge from anions to cations, so they compare only between sites with like neighbours, and to about 0.03 electron. A positive imbalance makes Vzz more positive, but uneven p orbitals, which aren't counted, often outweigh it.", "The isomer shift is against Ir metal, from the density at the nucleus by a straight line that is fitted to the measured shifts of 7 sites. So few sites make the known error itself unsure, and five of them are complex ions, which we calculated in salts of our own choice.", "The remaining notes are on the crystal's structure and ground state.", "The magnetic order is undecided, since the lowest states are too close to rank with confidence. DFT often gives a metal weak moments that the real one lacks, so this one's may not be real."]}, "run_times": {"this_property": ["r²SCAN single point with electric field gradients (20 atoms, 700 k-points, spin-polarised): 5.2 min on 16 vCPUs (Intel Xeon).", "r²SCAN single point with electric field gradients on a coarser k-mesh as a check (20 atoms, 352 k-points, spin-polarised): 2.3 min on 16 vCPUs (Intel Xeon).", "r²SCAN single point (20 atoms, 352 k-points, spin-polarised): 4.2 min on 16 vCPUs (Intel Xeon).", "Together these used 3.1 vCPU-hours."]}}